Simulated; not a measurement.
{"material": "amorphous La₀.₆Al₀.₄O₀.₉₁N₀.₃₉ on 4H-SiC", "family": "amorphous insulators on GaN and silicon carbide", "design": {"channel": "4H-SiC", "host": "La", "guest": "Al", "share": 0.4, "nitrogen": 0.3}, "what": "one periodic stack of amorphous La₀.₆Al₀.₄O₀.₉₁N₀.₃₉ and 4H-SiC(0001), with two interfaces", "formula": "Al18La27C120H24N21O48Si120", "method": "Quenched from the melt with the learned potential PET-MAD, and partly relaxed in r²SCAN with the channel's inner planes held. The barriers use this stack's line-up, HSE06 edges for the channel, and dielectric-dependent PBE0 edges for the vibrating glass. The channel is two mirrored halves, whose backs are capped with hydrogen and face each other across a gap.", "check_against_measurements": {"summary": "Barriers for holes were compared with 18 photoemission values from three groups, mostly of simple oxides on GaN. A change of insulator within one group's values was 0.63 eV off, against 1.03 eV for predicting no change, but among the metal oxides alone it was hardly better than predicting no change. Barriers for electrons failed the same check (1.6 eV off, no better than no change), and oxynitrides, the interface's own dipole and the other properties are unchecked.", "properties": {"barrier for holes": {"bar": "missed, with an error in a change of 0.63 eV, where 0.5 was allowed and predicting no change gives 1.03", "least_change_taken_as_resolved": "0.65 eV"}}, "failed": {"barrier for electrons": "an error in a change of 1.63 eV, against a bar of 0.50 and 1.60 for predicting no change"}}, "known_limit": "Against 12 measured cases on GaN and SiC, ten of this method's conduction edges were within about 0.8 eV, as often high as low. MgO's was about 3 eV too low, and that of an oxide of Al and Ti 1.5 eV too high. So a change in the barrier for electrons between insulators was no better than predicting none.", "caveats": ["By our own rule, a cell is partly crystallised if its cations' strongest Bragg peak is over half a perfect crystal's. Glassy ones have 0.15 to 0.4 of it, and some lie between.", "The hybrid's gaps of these glasses can miss those of real films by about 2 eV either way. Silica's is 9.9 eV against a measured 8.9 (Afanas'ev and Stesmans, 2000), and MgO's barriers on GaN are 2.3 eV for holes and 0.1 for electrons, against a measured 1.2 and 2.8 (Supardan and colleagues, 2019)."], "quench_ps": 13.8, "partly_crystallised": false, "strongest_bragg_peak_of_the_cations": 0.173, "barriers_ev": {"electrons": 0.069, "holes": 0.654}, "r2scan_gap_at_one_k_point_ev": 2.236, "largest_force_left_ev_angstrom": 0.181, "structure_from_learned_potential": {"lattice_angstrom": [[9.228, 5.328, 0.0], [-9.228, 5.328, 0.0], [0.0, 0.0, 48.042]], "sites_fractional": [["Si", 0.001, 0.4992, 0.5683], ["Si", 0.1689, 0.8332, 0.5689], ["Si", 0.0006, 0.9996, 0.5695], ["Si", 0.1689, 0.3347, 0.5697], ["Si", 0.3317, 0.6659, 0.5702], ["Si", 0.3341, 0.1668, 0.5716], ["Si", 0.4998, 0.4993, 0.5698], ["Si", 0.6708, 0.8383, 0.5698], ["Si", 0.4985, 0.0003, 0.5716], ["Si", 0.6643, 0.3305, 0.5686], ["Si", 0.8357, 0.6674, 0.573], ["Si", 0.8366, 0.1671, 0.5708], ["C", 0.1674, 0.6665, 0.5562], ["C", 0.3349, 0.0016, 0.5572], ["C", 0.1676, 0.1674, 0.558], ["C", 0.334, 0.5008, 0.5569], ["C", 0.4998, 0.8338, 0.5585], ["C", 0.4993, 0.3333, 0.5566], ["C", 0.6682, 0.6677, 0.5585], ["C", 0.8363, 0.0022, 0.5565], ["C", 0.6678, 0.1642, 0.5576], ["C", 0.8328, 0.5001, 0.5578], ["C", 0.0002, 0.833, 0.5572], ["C", 0.0017, 0.3323, 0.5569], ["Si", 0.167, 0.6668, 0.5174], ["Si", 0.3339, 0.0008, 0.5181], ["Si", 0.167, 0.1668, 0.5181], ["Si", 0.3333, 0.5002, 0.5177], ["Si", 0.4997, 0.8335, 0.5184], ["Si", 0.4995, 0.3331, 0.5178], ["Si", 0.6673, 0.6668, 0.5185], ["Si", 0.8339, 0.0005, 0.5176], ["Si", 0.6666, 0.1657, 0.5181], ["Si", 0.833, 0.5006, 0.5181], ["Si", 0.9995, 0.833, 0.518], ["Si", 0.0002, 0.3326, 0.5176], ["C", 0.1667, 0.5, 0.505], ["C", 0.3333, 0.8333, 0.505], ["C", 0.1667, 1.0, 0.505], ["C", 0.3333, 0.3333, 0.505], ["C", 0.5, 0.6667, 0.505], ["C", 0.5, 0.1667, 0.505], ["C", 0.6667, 0.5, 0.505], ["C", 0.8333, 0.8333, 0.505], ["C", 0.6667, 1.0, 0.505], ["C", 0.8333, 0.3333, 0.505], ["C", 0.0, 0.6667, 0.505], ["C", 0.0, 0.1667, 0.505], ["Si", 0.1667, 0.5, 0.4656], ["Si", 0.3333, 0.8333, 0.4656], ["Si", 0.1667, 1.0, 0.4656], ["Si", 0.3333, 0.3333, 0.4656], ["Si", 0.5, 0.6667, 0.4656], ["Si", 0.5, 0.1667, 0.4656], ["Si", 0.6667, 0.5, 0.4656], ["Si", 0.8333, 0.8333, 0.4656], ["Si", 0.6667, 1.0, 0.4656], ["Si", 0.8333, 0.3333, 0.4656], ["Si", 0.0, 0.6667, 0.4656], ["Si", 0.0, 0.1667, 0.4656], ["C", 0.1667, 0.6667, 0.4525], ["C", 0.3333, 0.0, 0.4525], ["C", 0.1667, 0.1667, 0.4525], ["C", 0.3333, 0.5, 0.4525], ["C", 0.5, 0.8333, 0.4525], ["C", 0.5, 0.3333, 0.4525], ["C", 0.6667, 0.6667, 0.4525], ["C", 0.8333, 0.0, 0.4525], ["C", 0.6667, 0.1667, 0.4525], ["C", 0.8333, 0.5, 0.4525], ["C", 0.0, 0.8333, 0.4525], ["C", 0.0, 0.3333, 0.4525], ["Si", 0.1667, 0.6667, 0.4132], ["Si", 0.3333, 0.0, 0.4132], ["Si", 0.1667, 0.1667, 0.4132], ["Si", 0.3333, 0.5, 0.4132], ["Si", 0.5, 0.8333, 0.4132], ["Si", 0.5, 0.3333, 0.4132], ["Si", 0.6667, 0.6667, 0.4132], ["Si", 0.8333, 0.0, 0.4132], ["Si", 0.6667, 0.1667, 0.4132], ["Si", 0.8333, 0.5, 0.4132], ["Si", 0.0, 0.8333, 0.4132], ["Si", 0.0, 0.3333, 0.4132], ["C", 1.0, 0.5, 0.4002], ["C", 0.1667, 0.8333, 0.4002], ["C", 0.0, 0.0, 0.4002], ["C", 0.1667, 0.3333, 0.4002], ["C", 0.3333, 0.6667, 0.4002], ["C", 0.3333, 0.1667, 0.4002], ["C", 0.5, 0.5, 0.4002], ["C", 0.6667, 0.8333, 0.4002], ["C", 0.5, 1.0, 0.4002], ["C", 0.6667, 0.3333, 0.4002], ["C", 0.8333, 0.6667, 0.4002], ["C", 0.8333, 0.1667, 0.4002], ["Si", 1.0, 0.5, 0.3608], ["Si", 0.1667, 0.8333, 0.3608], ["Si", 0.0, 0.0, 0.3608], ["Si", 0.1667, 0.3333, 0.3608], ["Si", 0.3333, 0.6667, 0.3608], ["Si", 0.3333, 0.1667, 0.3608], ["Si", 0.5, 0.5, 0.3608], ["Si", 0.6667, 0.8333, 0.3608], ["Si", 0.5, 1.0, 0.3608], ["Si", 0.6667, 0.3333, 0.3608], ["Si", 0.8333, 0.6667, 0.3608], ["Si", 0.8333, 0.1667, 0.3608], ["C", 0.1667, 0.6667, 0.3477], ["C", 0.3333, 0.0, 0.3477], ["C", 0.1667, 0.1667, 0.3477], ["C", 0.3333, 0.5, 0.3477], ["C", 0.5, 0.8333, 0.3477], ["C", 0.5, 0.3333, 0.3477], ["C", 0.6667, 0.6667, 0.3477], ["C", 0.8333, 0.0, 0.3477], ["C", 0.6667, 0.1667, 0.3477], ["C", 0.8333, 0.5, 0.3477], ["C", 0.0, 0.8333, 0.3477], ["C", 0.0, 0.3333, 0.3477], ["H", 0.1667, 0.6667, 0.3254], ["H", 0.3333, 0.0, 0.3254], ["H", 0.1667, 0.1667, 0.3254], ["H", 0.3333, 0.5, 0.3254], ["H", 0.5, 0.8333, 0.3254], ["H", 0.5, 0.3333, 0.3254], ["H", 0.6667, 0.6667, 0.3254], ["H", 0.8333, 0.0, 0.3254], ["H", 0.6667, 0.1667, 0.3254], ["H", 0.8333, 0.5, 0.3254], ["H", 0.0, 0.8333, 0.3254], ["H", 0.0, 0.3333, 0.3254], ["Si", 0.0002, 0.5063, 0.9992], ["Si", 0.1758, 0.8411, 0.9968], ["Si", 0.0026, 0.0011, 0.9988], ["Si", 0.1604, 0.3323, 0.9996], ["Si", 0.3294, 0.659, 0.9994], ["Si", 0.3338, 0.1722, 0.9996], ["Si", 0.5031, 0.5034, 0.0032], ["Si", 0.6673, 0.8406, 0.9989], ["Si", 0.5017, 0.0049, 0.0002], ["Si", 0.6624, 0.331, 0.0037], ["Si", 0.8343, 0.6713, 0.9989], ["Si", 0.8349, 0.172, 0.9981], ["C", 0.1689, 0.6708, 0.0118], ["C", 0.3362, 0.0064, 0.0126], ["C", 0.1664, 0.1689, 0.0127], ["C", 0.3312, 0.4967, 0.0135], ["C", 0.4968, 0.8331, 0.0119], ["C", 0.4976, 0.3341, 0.0144], ["C", 0.6698, 0.674, 0.0133], ["C", 0.8355, 0.005, 0.0118], ["C", 0.6688, 0.1669, 0.0137], ["C", 0.8317, 0.5029, 0.0132], ["C", 0.0036, 0.8343, 0.0117], ["C", 0.9982, 0.3375, 0.0126], ["Si", 0.1671, 0.6679, 0.0517], ["Si", 0.3332, 0.0007, 0.0521], ["Si", 0.1665, 0.1668, 0.0521], ["Si", 0.3323, 0.4993, 0.0527], ["Si", 0.4992, 0.833, 0.0519], ["Si", 0.4987, 0.3327, 0.0533], ["Si", 0.6682, 0.669, 0.0525], ["Si", 0.8339, 0.0011, 0.0517], ["Si", 0.6676, 0.1662, 0.0528], ["Si", 0.8338, 0.5014, 0.0525], ["Si", 0.0008, 0.8332, 0.0515], ["Si", 0.9993, 0.3337, 0.052], ["C", 0.1667, 0.5, 0.0654], ["C", 0.3333, 0.8333, 0.0654], ["C", 0.1667, 1.0, 0.0654], ["C", 0.3333, 0.3333, 0.0654], ["C", 0.5, 0.6667, 0.0654], ["C", 0.5, 0.1667, 0.0654], ["C", 0.6667, 0.5, 0.0654], ["C", 0.8333, 0.8333, 0.0654], ["C", 0.6667, 1.0, 0.0654], ["C", 0.8333, 0.3333, 0.0654], ["C", 0.0, 0.6667, 0.0654], ["C", 0.0, 0.1667, 0.0654], ["Si", 0.1667, 0.5, 0.1048], ["Si", 0.3333, 0.8333, 0.1048], ["Si", 0.1667, 1.0, 0.1048], ["Si", 0.3333, 0.3333, 0.1048], ["Si", 0.5, 0.6667, 0.1048], ["Si", 0.5, 0.1667, 0.1048], ["Si", 0.6667, 0.5, 0.1048], ["Si", 0.8333, 0.8333, 0.1048], ["Si", 0.6667, 1.0, 0.1048], ["Si", 0.8333, 0.3333, 0.1048], ["Si", 0.0, 0.6667, 0.1048], ["Si", 0.0, 0.1667, 0.1048], ["C", 0.1667, 0.6667, 0.1179], ["C", 0.3333, 0.0, 0.1179], ["C", 0.1667, 0.1667, 0.1179], ["C", 0.3333, 0.5, 0.1179], ["C", 0.5, 0.8333, 0.1179], ["C", 0.5, 0.3333, 0.1179], ["C", 0.6667, 0.6667, 0.1179], ["C", 0.8333, 0.0, 0.1179], ["C", 0.6667, 0.1667, 0.1179], ["C", 0.8333, 0.5, 0.1179], ["C", 0.0, 0.8333, 0.1179], ["C", 0.0, 0.3333, 0.1179], ["Si", 0.1667, 0.6667, 0.1572], ["Si", 0.3333, 0.0, 0.1572], ["Si", 0.1667, 0.1667, 0.1572], ["Si", 0.3333, 0.5, 0.1572], ["Si", 0.5, 0.8333, 0.1572], ["Si", 0.5, 0.3333, 0.1572], ["Si", 0.6667, 0.6667, 0.1572], ["Si", 0.8333, 0.0, 0.1572], ["Si", 0.6667, 0.1667, 0.1572], ["Si", 0.8333, 0.5, 0.1572], ["Si", 0.0, 0.8333, 0.1572], ["Si", 0.0, 0.3333, 0.1572], ["C", 1.0, 0.5, 0.1702], ["C", 0.1667, 0.8333, 0.1702], ["C", 0.0, 0.0, 0.1702], ["C", 0.1667, 0.3333, 0.1702], ["C", 0.3333, 0.6667, 0.1702], ["C", 0.3333, 0.1667, 0.1702], ["C", 0.5, 0.5, 0.1702], ["C", 0.6667, 0.8333, 0.1702], ["C", 0.5, 1.0, 0.1702], ["C", 0.6667, 0.3333, 0.1702], ["C", 0.8333, 0.6667, 0.1702], ["C", 0.8333, 0.1667, 0.1702], ["Si", 1.0, 0.5, 0.2096], ["Si", 0.1667, 0.8333, 0.2096], ["Si", 0.0, 0.0, 0.2096], ["Si", 0.1667, 0.3333, 0.2096], ["Si", 0.3333, 0.6667, 0.2096], ["Si", 0.3333, 0.1667, 0.2096], ["Si", 0.5, 0.5, 0.2096], ["Si", 0.6667, 0.8333, 0.2096], ["Si", 0.5, 1.0, 0.2096], ["Si", 0.6667, 0.3333, 0.2096], ["Si", 0.8333, 0.6667, 0.2096], ["Si", 0.8333, 0.1667, 0.2096], ["C", 0.1667, 0.6667, 0.2228], ["C", 0.3333, 0.0, 0.2228], ["C", 0.1667, 0.1667, 0.2228], ["C", 0.3333, 0.5, 0.2228], ["C", 0.5, 0.8333, 0.2228], ["C", 0.5, 0.3333, 0.2228], ["C", 0.6667, 0.6667, 0.2228], ["C", 0.8333, 0.0, 0.2228], ["C", 0.6667, 0.1667, 0.2228], ["C", 0.8333, 0.5, 0.2228], ["C", 0.0, 0.8333, 0.2228], ["C", 0.0, 0.3333, 0.2228], ["H", 0.1667, 0.6667, 0.245], ["H", 0.3333, 0.0, 0.245], ["H", 0.1667, 0.1667, 0.245], ["H", 0.3333, 0.5, 0.245], ["H", 0.5, 0.8333, 0.245], ["H", 0.5, 0.3333, 0.245], ["H", 0.6667, 0.6667, 0.245], ["H", 0.8333, 0.0, 0.245], ["H", 0.6667, 0.1667, 0.245], ["H", 0.8333, 0.5, 0.245], ["H", 0.0, 0.8333, 0.245], ["H", 0.0, 0.3333, 0.245], ["O", 0.3209, 0.6306, 0.9654], ["N", 0.2429, 0.2064, 0.8541], ["La", 0.039, 0.7212, 0.9284], ["Al", 0.0185, 0.8386, 0.6189], ["O", 0.8333, 0.7307, 0.7486], ["N", 0.7544, 0.2245, 0.786], ["La", 0.5732, 0.2062, 0.7556], ["La", 0.6394, 0.9142, 0.6938], ["La", 0.0819, 0.6441, 0.8541], ["Al", 0.6594, 0.6736, 0.8133], ["Al", 0.0233, 0.9356, 0.8169], ["O", 0.6157, 0.5668, 0.8444], ["La", 0.6395, 0.6815, 0.6375], ["O", 0.8352, 0.3694, 0.6819], ["O", 0.8812, 0.981, 0.8803], ["N", 0.6637, 0.8382, 0.9627], ["N", 0.8145, 0.6538, 0.9616], ["N", 0.5659, 0.7436, 0.7933], ["O", 0.0822, 0.8983, 0.8487], ["La", 0.6637, 0.5243, 0.8908], ["O", 0.6357, 0.5051, 0.7946], ["Al", 0.6562, 0.6712, 0.9529], ["O", 0.3665, 0.1306, 0.7981], ["O", 0.3626, 0.8076, 0.6955], ["Al", 0.499, 0.1675, 0.6214], ["Al", 0.0252, 0.4879, 0.6861], ["Al", 0.7579, 0.2747, 0.8227], ["O", 0.5801, 0.6453, 0.9185], ["O", 0.1168, 0.6062, 0.7651], ["N", 0.3445, 0.3531, 0.6595], ["O", 0.5729, 0.6814, 0.7099], ["N", 0.3429, 0.1795, 0.6071], ["O", 0.3348, 0.1814, 0.964], ["La", 0.5509, 0.592, 0.7543], ["La", 0.309, 0.8159, 0.6459], ["Al", 0.5046, 0.346, 0.6729], ["O", 0.842, 0.7999, 0.812], ["O", 0.0989, 0.8815, 0.6516], ["N", 0.8576, 0.4822, 0.8293], ["La", 0.8221, 0.4513, 0.6355], ["La", 0.343, 0.42, 0.9362], ["Al", 0.1596, 0.4979, 0.6199], ["N", 0.152, 0.0067, 0.9083], ["O", 0.6908, 0.8633, 0.6035], ["O", 0.674, 0.5154, 0.662], ["O", 0.9917, 0.9893, 0.6048], ["La", 0.0432, 0.2477, 0.854], ["N", 0.0351, 0.1049, 0.8038], ["La", 0.7688, 0.0129, 0.7918], ["La", 0.0105, 0.976, 0.7525], ["O", 0.4852, 0.4916, 0.6041], ["O", 0.1464, 0.3297, 0.9654], ["La", 0.973, 0.3468, 0.7509], ["O", 0.0262, 0.6426, 0.6991], ["N", 0.5462, 0.9946, 0.898], ["O", 0.8173, 0.4403, 0.745], ["O", 0.185, 0.3516, 0.6054], ["La", 0.4464, 0.8258, 0.9384], ["La", 0.0963, 0.0638, 0.6725], ["O", 0.1346, 0.2786, 0.9036], ["Al", 0.004, 0.9105, 0.8808], ["N", 0.9832, 0.5127, 0.9637], ["N", 0.3115, 0.8505, 0.8267], ["N", 0.5487, 0.205, 0.6576], ["La", 0.3707, 0.0659, 0.854], ["La", 0.6446, 0.9295, 0.8661], ["Al", 0.7997, 0.4773, 0.956], ["O", 0.3111, 0.6529, 0.6044], ["O", 0.5137, 0.0183, 0.9661], ["O", 0.1346, 0.9876, 0.7137], ["O", 0.4862, 0.749, 0.6563], ["La", 0.54, 0.1859, 0.9295], ["La", 0.3067, 0.6519, 0.7975], ["La", 0.3344, 0.5424, 0.6873], ["O", 0.4884, 0.0081, 0.6059], ["O", 0.1628, 0.4789, 0.8327], ["O", 0.1042, 0.42, 0.7092], ["Al", 0.245, 0.1983, 0.8926], ["N", 0.4355, 0.3071, 0.9053], ["N", 0.8486, 0.675, 0.6087], ["O", 0.775, 0.4175, 0.9203], ["O", 0.6514, 0.3261, 0.9695], ["O", 0.1024, 0.8749, 0.789], ["N", 0.1412, 0.5433, 0.6547], ["O", 0.6399, 0.114, 0.7153], ["O", 0.9068, 0.7224, 0.8886], ["Al", 0.3381, 0.3354, 0.6218], ["O", 0.6518, 0.3134, 0.6027], ["O", 0.5184, 0.5098, 0.9691], ["N", 0.0172, 0.003, 0.9635], ["O", 0.1118, 0.5843, 0.9004], ["O", 0.591, 0.2661, 0.837], ["Al", 0.6488, 0.242, 0.6916], ["O", 0.3181, 0.4542, 0.7698], ["La", 0.7889, 0.5768, 0.7086], ["Al", 0.1819, 0.0229, 0.9483], ["Al", 0.295, 0.9412, 0.7948], ["La", 0.999, 0.3759, 0.9297], ["O", 0.85, 0.1615, 0.6048], ["Al", 0.6704, 0.4496, 0.828], ["La", 0.8663, 0.0126, 0.9349], ["O", 0.7828, 0.1393, 0.8403], ["O", 0.3804, 0.9296, 0.7642], ["O", 0.164, 0.8297, 0.6028], ["O", 0.0086, 0.4868, 0.6021], ["O", 0.8762, 0.0803, 0.7469], ["N", 0.5633, 0.3422, 0.7098], ["Al", 0.8413, 0.0106, 0.6221], ["La", 0.2167, 0.8095, 0.7273], ["N", 0.2027, 0.868, 0.9612], ["La", 0.2894, 0.29, 0.8068], ["La", 0.9094, 0.6098, 0.782], ["N", 0.8396, 0.9638, 0.6584], ["O", 0.8365, 0.1779, 0.9632]]}, "structure_after_r2scan": {"lattice_angstrom": [[9.228, 5.328, 0.0], [-9.228, 5.328, 0.0], [0.0, 0.0, 48.042]], "sites_fractional": [["Si", 0.0007, 0.4979, 0.5686], ["Si", 0.1686, 0.8324, 0.5691], ["Si", 0.0001, 0.9984, 0.5697], ["Si", 0.1682, 0.3332, 0.5698], ["Si", 0.331, 0.6642, 0.5703], ["Si", 0.3342, 0.1651, 0.5717], ["Si", 0.499, 0.4977, 0.5699], ["Si", 0.6697, 0.8372, 0.5698], ["Si", 0.4984, 0.999, 0.5714], ["Si", 0.6647, 0.3298, 0.5686], ["Si", 0.8355, 0.6658, 0.5732], ["Si", 0.836, 0.166, 0.5709], ["C", 0.1669, 0.6656, 0.5564], ["C", 0.3345, 1.0, 0.5572], ["C", 0.1672, 0.1661, 0.5582], ["C", 0.3335, 0.4994, 0.557], ["C", 0.4991, 0.8323, 0.5585], ["C", 0.4994, 0.3324, 0.5567], ["C", 0.6677, 0.6666, 0.5588], ["C", 0.8359, 0.0009, 0.5566], ["C", 0.6676, 0.1634, 0.5576], ["C", 0.833, 0.4989, 0.5578], ["C", 0.0001, 0.8322, 0.5574], ["C", 0.0014, 0.3314, 0.557], ["Si", 0.1669, 0.6666, 0.5176], ["Si", 0.3339, 0.0005, 0.5181], ["Si", 0.1669, 0.1665, 0.5182], ["Si", 0.3332, 0.4999, 0.5178], ["Si", 0.4994, 0.8332, 0.5184], ["Si", 0.4995, 0.3329, 0.5179], ["Si", 0.6672, 0.6664, 0.5186], ["Si", 0.834, 0.0004, 0.5177], ["Si", 0.6667, 0.1654, 0.5182], ["Si", 0.8331, 0.5004, 0.5182], ["Si", 0.9994, 0.8328, 0.5181], ["Si", 0.0002, 0.3324, 0.5178], ["C", 0.1667, 0.5, 0.505], ["C", 0.3333, 0.8333, 0.505], ["C", 0.1667, 1.0, 0.505], ["C", 0.3333, 0.3333, 0.505], ["C", 0.5, 0.6667, 0.505], ["C", 0.5, 0.1667, 0.505], ["C", 0.6667, 0.5, 0.505], ["C", 0.8333, 0.8333, 0.505], ["C", 0.6667, 1.0, 0.505], ["C", 0.8333, 0.3333, 0.505], ["C", 0.0, 0.6667, 0.505], ["C", 0.0, 0.1667, 0.505], ["Si", 0.1667, 0.5, 0.4656], ["Si", 0.3333, 0.8333, 0.4656], ["Si", 0.1667, 1.0, 0.4656], ["Si", 0.3333, 0.3333, 0.4656], ["Si", 0.5, 0.6667, 0.4656], ["Si", 0.5, 0.1667, 0.4656], ["Si", 0.6667, 0.5, 0.4656], ["Si", 0.8333, 0.8333, 0.4656], ["Si", 0.6667, 1.0, 0.4656], ["Si", 0.8333, 0.3333, 0.4656], ["Si", 0.0, 0.6667, 0.4656], ["Si", 0.0, 0.1667, 0.4656], ["C", 0.1667, 0.6667, 0.4525], ["C", 0.3333, 0.0, 0.4525], ["C", 0.1667, 0.1667, 0.4525], ["C", 0.3333, 0.5, 0.4525], ["C", 0.5, 0.8333, 0.4525], ["C", 0.5, 0.3333, 0.4525], ["C", 0.6667, 0.6667, 0.4525], ["C", 0.8333, 0.0, 0.4525], ["C", 0.6667, 0.1667, 0.4525], ["C", 0.8333, 0.5, 0.4525], ["C", 0.0, 0.8333, 0.4525], ["C", 0.0, 0.3333, 0.4525], ["Si", 0.1667, 0.6667, 0.4132], ["Si", 0.3333, 0.0, 0.4132], ["Si", 0.1667, 0.1667, 0.4132], ["Si", 0.3333, 0.5, 0.4132], ["Si", 0.5, 0.8333, 0.4132], ["Si", 0.5, 0.3333, 0.4132], ["Si", 0.6667, 0.6667, 0.4132], ["Si", 0.8333, 0.0, 0.4132], ["Si", 0.6667, 0.1667, 0.4132], ["Si", 0.8333, 0.5, 0.4132], ["Si", 0.0, 0.8333, 0.4132], ["Si", 0.0, 0.3333, 0.4132], ["C", 1.0, 0.5, 0.4002], ["C", 0.1667, 0.8333, 0.4002], ["C", 0.0, 0.0, 0.4002], ["C", 0.1667, 0.3333, 0.4002], ["C", 0.3333, 0.6667, 0.4002], ["C", 0.3333, 0.1667, 0.4002], ["C", 0.5, 0.5, 0.4002], ["C", 0.6667, 0.8333, 0.4002], ["C", 0.5, 1.0, 0.4002], ["C", 0.6667, 0.3333, 0.4002], ["C", 0.8333, 0.6667, 0.4002], ["C", 0.8333, 0.1667, 0.4002], ["Si", 1.0, 0.5, 0.3608], ["Si", 0.1667, 0.8333, 0.3608], ["Si", 0.0, 0.0, 0.3608], ["Si", 0.1667, 0.3333, 0.3608], ["Si", 0.3333, 0.6667, 0.3608], ["Si", 0.3333, 0.1667, 0.3608], ["Si", 0.5, 0.5, 0.3608], ["Si", 0.6667, 0.8333, 0.3608], ["Si", 0.5, 1.0, 0.3608], ["Si", 0.6667, 0.3333, 0.3608], ["Si", 0.8333, 0.6667, 0.3608], ["Si", 0.8333, 0.1667, 0.3608], ["C", 0.1667, 0.6667, 0.3477], ["C", 0.3333, 0.0, 0.3477], ["C", 0.1667, 0.1667, 0.3477], ["C", 0.3333, 0.5, 0.3477], ["C", 0.5, 0.8333, 0.3477], ["C", 0.5, 0.3333, 0.3477], ["C", 0.6667, 0.6667, 0.3477], ["C", 0.8333, 0.0, 0.3477], ["C", 0.6667, 0.1667, 0.3477], ["C", 0.8333, 0.5, 0.3477], ["C", 0.0, 0.8333, 0.3477], ["C", 0.0, 0.3333, 0.3477], ["H", 0.1667, 0.6667, 0.3254], ["H", 0.3333, 0.0, 0.3254], ["H", 0.1667, 0.1667, 0.3254], ["H", 0.3333, 0.5, 0.3254], ["H", 0.5, 0.8333, 0.3254], ["H", 0.5, 0.3333, 0.3254], ["H", 0.6667, 0.6667, 0.3254], ["H", 0.8333, 0.0, 0.3254], ["H", 0.6667, 0.1667, 0.3254], ["H", 0.8333, 0.5, 0.3254], ["H", 0.0, 0.8333, 0.3254], ["H", 0.0, 0.3333, 0.3254], ["Si", 0.9991, 0.5032, 0.9991], ["Si", 0.1742, 0.8393, 0.9978], ["Si", 0.0019, 0.9998, 0.9995], ["Si", 0.1613, 0.3319, 0.9997], ["Si", 0.3287, 0.6594, 0.9998], ["Si", 0.3334, 0.1701, 0.0002], ["Si", 0.5004, 0.5008, 0.0027], ["Si", 0.6663, 0.8386, 0.9995], ["Si", 0.5008, 0.0041, 0.0006], ["Si", 0.6614, 0.3292, 0.0037], ["Si", 0.8324, 0.6685, 0.9991], ["Si", 0.8341, 0.1694, 0.9986], ["C", 0.1671, 0.6685, 0.0121], ["C", 0.3355, 0.0048, 0.0133], ["C", 0.1663, 0.1682, 0.013], ["C", 0.3309, 0.4966, 0.0135], ["C", 0.4963, 0.8327, 0.0122], ["C", 0.4973, 0.3333, 0.0145], ["C", 0.6676, 0.6709, 0.0133], ["C", 0.8348, 0.0031, 0.0123], ["C", 0.6683, 0.1659, 0.0139], ["C", 0.831, 0.5008, 0.0132], ["C", 0.0017, 0.8324, 0.0121], ["C", 0.9981, 0.3356, 0.0126], ["Si", 0.1666, 0.6672, 0.0518], ["Si", 0.3333, 0.0005, 0.0523], ["Si", 0.1665, 0.1669, 0.0522], ["Si", 0.3323, 0.4991, 0.0526], ["Si", 0.499, 0.833, 0.052], ["Si", 0.4986, 0.3327, 0.0533], ["Si", 0.6676, 0.6681, 0.0525], ["Si", 0.8338, 0.0008, 0.0519], ["Si", 0.6675, 0.166, 0.0528], ["Si", 0.8336, 0.5009, 0.0525], ["Si", 0.0003, 0.8327, 0.0517], ["Si", 0.9994, 0.3335, 0.052], ["C", 0.1667, 0.5, 0.0654], ["C", 0.3333, 0.8333, 0.0654], ["C", 0.1667, 1.0, 0.0654], ["C", 0.3333, 0.3333, 0.0654], ["C", 0.5, 0.6667, 0.0654], ["C", 0.5, 0.1667, 0.0654], ["C", 0.6667, 0.5, 0.0654], ["C", 0.8333, 0.8333, 0.0654], ["C", 0.6667, 1.0, 0.0654], ["C", 0.8333, 0.3333, 0.0654], ["C", 0.0, 0.6667, 0.0654], ["C", 0.0, 0.1667, 0.0654], ["Si", 0.1667, 0.5, 0.1048], ["Si", 0.3333, 0.8333, 0.1048], ["Si", 0.1667, 1.0, 0.1048], ["Si", 0.3333, 0.3333, 0.1048], ["Si", 0.5, 0.6667, 0.1048], ["Si", 0.5, 0.1667, 0.1048], ["Si", 0.6667, 0.5, 0.1048], ["Si", 0.8333, 0.8333, 0.1048], ["Si", 0.6667, 1.0, 0.1048], ["Si", 0.8333, 0.3333, 0.1048], ["Si", 0.0, 0.6667, 0.1048], ["Si", 0.0, 0.1667, 0.1048], ["C", 0.1667, 0.6667, 0.1179], ["C", 0.3333, 0.0, 0.1179], ["C", 0.1667, 0.1667, 0.1179], ["C", 0.3333, 0.5, 0.1179], ["C", 0.5, 0.8333, 0.1179], ["C", 0.5, 0.3333, 0.1179], ["C", 0.6667, 0.6667, 0.1179], ["C", 0.8333, 0.0, 0.1179], ["C", 0.6667, 0.1667, 0.1179], ["C", 0.8333, 0.5, 0.1179], ["C", 0.0, 0.8333, 0.1179], ["C", 0.0, 0.3333, 0.1179], ["Si", 0.1667, 0.6667, 0.1572], ["Si", 0.3333, 0.0, 0.1572], ["Si", 0.1667, 0.1667, 0.1572], ["Si", 0.3333, 0.5, 0.1572], ["Si", 0.5, 0.8333, 0.1572], ["Si", 0.5, 0.3333, 0.1572], ["Si", 0.6667, 0.6667, 0.1572], ["Si", 0.8333, 0.0, 0.1572], ["Si", 0.6667, 0.1667, 0.1572], ["Si", 0.8333, 0.5, 0.1572], ["Si", 0.0, 0.8333, 0.1572], ["Si", 0.0, 0.3333, 0.1572], ["C", 1.0, 0.5, 0.1702], ["C", 0.1667, 0.8333, 0.1702], ["C", 0.0, 0.0, 0.1702], ["C", 0.1667, 0.3333, 0.1702], ["C", 0.3333, 0.6667, 0.1702], ["C", 0.3333, 0.1667, 0.1702], ["C", 0.5, 0.5, 0.1702], ["C", 0.6667, 0.8333, 0.1702], ["C", 0.5, 1.0, 0.1702], ["C", 0.6667, 0.3333, 0.1702], ["C", 0.8333, 0.6667, 0.1702], ["C", 0.8333, 0.1667, 0.1702], ["Si", 1.0, 0.5, 0.2096], ["Si", 0.1667, 0.8333, 0.2096], ["Si", 0.0, 0.0, 0.2096], ["Si", 0.1667, 0.3333, 0.2096], ["Si", 0.3333, 0.6667, 0.2096], ["Si", 0.3333, 0.1667, 0.2096], ["Si", 0.5, 0.5, 0.2096], ["Si", 0.6667, 0.8333, 0.2096], ["Si", 0.5, 1.0, 0.2096], ["Si", 0.6667, 0.3333, 0.2096], ["Si", 0.8333, 0.6667, 0.2096], ["Si", 0.8333, 0.1667, 0.2096], ["C", 0.1667, 0.6667, 0.2228], ["C", 0.3333, 0.0, 0.2228], ["C", 0.1667, 0.1667, 0.2228], ["C", 0.3333, 0.5, 0.2228], ["C", 0.5, 0.8333, 0.2228], ["C", 0.5, 0.3333, 0.2228], ["C", 0.6667, 0.6667, 0.2228], ["C", 0.8333, 0.0, 0.2228], ["C", 0.6667, 0.1667, 0.2228], ["C", 0.8333, 0.5, 0.2228], ["C", 0.0, 0.8333, 0.2228], ["C", 0.0, 0.3333, 0.2228], ["H", 0.1667, 0.6667, 0.245], ["H", 0.3333, 0.0, 0.245], ["H", 0.1667, 0.1667, 0.245], ["H", 0.3333, 0.5, 0.245], ["H", 0.5, 0.8333, 0.245], ["H", 0.5, 0.3333, 0.245], ["H", 0.6667, 0.6667, 0.245], ["H", 0.8333, 0.0, 0.245], ["H", 0.6667, 0.1667, 0.245], ["H", 0.8333, 0.5, 0.245], ["H", 0.0, 0.8333, 0.245], ["H", 0.0, 0.3333, 0.245], ["O", 0.3208, 0.6349, 0.9657], ["N", 0.2407, 0.1887, 0.8548], ["La", 0.0436, 0.7165, 0.93], ["Al", 0.0179, 0.8366, 0.6192], ["O", 0.8365, 0.7179, 0.7503], ["N", 0.7455, 0.2035, 0.7861], ["La", 0.5727, 0.2045, 0.7549], ["La", 0.6352, 0.9077, 0.6943], ["La", 0.0789, 0.6198, 0.8548], ["Al", 0.6498, 0.6514, 0.8153], ["Al", 0.0132, 0.9099, 0.8204], ["O", 0.5977, 0.5393, 0.8458], ["La", 0.6423, 0.6802, 0.6368], ["O", 0.8373, 0.3709, 0.6827], ["O", 0.8879, 0.988, 0.8811], ["N", 0.6634, 0.8356, 0.9636], ["N", 0.8111, 0.6495, 0.9621], ["N", 0.5632, 0.7282, 0.7952], ["O", 0.0728, 0.8751, 0.8525], ["La", 0.6657, 0.5285, 0.8921], ["O", 0.6294, 0.4859, 0.7962], ["Al", 0.653, 0.6681, 0.9532], ["O", 0.3466, 0.099, 0.7842], ["O", 0.3813, 0.8559, 0.6913], ["Al", 0.502, 0.1673, 0.621], ["Al", 0.0284, 0.4773, 0.6868], ["Al", 0.7388, 0.2488, 0.8228], ["O", 0.5774, 0.6538, 0.9187], ["O", 0.0831, 0.5439, 0.7713], ["N", 0.3447, 0.3434, 0.6594], ["O", 0.5473, 0.6786, 0.7138], ["N", 0.3435, 0.1758, 0.6072], ["O", 0.3342, 0.176, 0.965], ["La", 0.549, 0.5814, 0.7563], ["La", 0.3135, 0.8149, 0.6445], ["Al", 0.5078, 0.3418, 0.6726], ["O", 0.8312, 0.7772, 0.8169], ["O", 0.094, 0.8739, 0.6525], ["N", 0.8364, 0.4507, 0.8331], ["La", 0.823, 0.4503, 0.6358], ["La", 0.3369, 0.435, 0.9344], ["Al", 0.1588, 0.4948, 0.6201], ["N", 0.1638, 0.0102, 0.9095], ["O", 0.6878, 0.8626, 0.6036], ["O", 0.6742, 0.5171, 0.6632], ["O", 0.9897, 0.9865, 0.6051], ["La", 0.0397, 0.2277, 0.8524], ["N", 0.0298, 0.0817, 0.8068], ["La", 0.7617, 0.9921, 0.7933], ["La", 0.0168, 0.9644, 0.7557], ["O", 0.4838, 0.488, 0.6043], ["O", 0.1503, 0.3323, 0.9655], ["La", 0.9528, 0.3193, 0.7494], ["O", 0.0356, 0.6266, 0.7041], ["N", 0.5277, 0.9848, 0.8962], ["O", 0.8, 0.4246, 0.7464], ["O", 0.1839, 0.3483, 0.6057], ["La", 0.4505, 0.8268, 0.9388], ["La", 0.092, 0.0622, 0.6727], ["O", 0.1335, 0.2753, 0.9034], ["Al", 0.007, 0.9128, 0.8835], ["N", 0.9793, 0.5054, 0.9636], ["N", 0.3122, 0.8433, 0.8283], ["N", 0.5583, 0.2083, 0.6569], ["La", 0.3606, 0.0298, 0.8592], ["La", 0.6393, 0.9135, 0.8673], ["Al", 0.7971, 0.4738, 0.9558], ["O", 0.3106, 0.6493, 0.6045], ["O", 0.5125, 0.0176, 0.9665], ["O", 0.1321, 0.9867, 0.7142], ["O", 0.4808, 0.731, 0.658], ["La", 0.5271, 0.1859, 0.9305], ["La", 0.2991, 0.6308, 0.7972], ["La", 0.3338, 0.5256, 0.6868], ["O", 0.4899, 0.0066, 0.6059], ["O", 0.1596, 0.4764, 0.836], ["O", 0.1004, 0.3943, 0.7079], ["Al", 0.2493, 0.2004, 0.8931], ["N", 0.4369, 0.318, 0.9067], ["N", 0.8486, 0.6718, 0.609], ["O", 0.7702, 0.4127, 0.9204], ["O", 0.6506, 0.3235, 0.9697], ["O", 0.0898, 0.8449, 0.7933], ["N", 0.1405, 0.5395, 0.6552], ["O", 0.6545, 0.1169, 0.7155], ["O", 0.893, 0.7373, 0.8967], ["Al", 0.3373, 0.3306, 0.6216], ["O", 0.6533, 0.3142, 0.6027], ["O", 0.5113, 0.5063, 0.9684], ["N", 0.0175, 0.001, 0.9642], ["O", 0.1127, 0.5779, 0.9016], ["O", 0.5591, 0.2324, 0.8329], ["Al", 0.6503, 0.2365, 0.6911], ["O", 0.3225, 0.4342, 0.774], ["La", 0.7926, 0.5664, 0.7101], ["Al", 0.182, 0.0211, 0.9492], ["Al", 0.2852, 0.9149, 0.7945], ["La", 0.9871, 0.3616, 0.93], ["O", 0.8489, 0.1603, 0.6049], ["Al", 0.6523, 0.4221, 0.8297], ["La", 0.8656, 0.001, 0.9357], ["O", 0.7671, 0.1176, 0.8409], ["O", 0.3425, 0.8504, 0.7661], ["O", 0.1637, 0.8302, 0.603], ["O", 0.0087, 0.486, 0.6025], ["O", 0.8713, 0.0548, 0.749], ["N", 0.5613, 0.3322, 0.7094], ["Al", 0.8392, 0.0093, 0.6219], ["La", 0.2272, 0.8266, 0.7238], ["N", 0.1998, 0.8656, 0.9624], ["La", 0.2979, 0.2591, 0.8073], ["La", 0.901, 0.5853, 0.7844], ["N", 0.8357, 0.9591, 0.6582], ["O", 0.8368, 0.1716, 0.9639]]}, "definitions": "The barrier for holes is the channel's valence edge less the insulator's, and that for electrons is the insulator's conduction edge less the channel's. By our own rule, the glass's valence edge passes over one filled level for every 20 anions, which in oxides usually puts it 0.2 to 0.7 eV under the highest, and with nitrogen can put it further. Its conduction edge passes over up to as many empty levels that are spread over fewer than ten atoms.", "run_times": ["r²SCAN and HSE06 on the channel's crystal (8 atoms): 8 s on 16 vCPUs (Intel Xeon).", "melt, quench and vibrations of the glass with PET-MAD, 6 runs (104 atoms): 1,958 to 2,063 s each on 4 vCPUs (AMD EPYC).", "r²SCAN relaxation of the glass in the DFT code, 6 runs (104 atoms): 198 to 858 s each on 16 vCPUs (AMD EPYC, Intel Xeon).", "levels of the glass in the DFT code, once with HSE06 and twice with dielectric-dependent PBE0, 6 runs (104 atoms): 335 to 653 s each on 16 vCPUs (AMD EPYC, Intel Xeon).", "melt and quench of the insulator on the channel with PET-MAD, 10 runs (282 atoms): 725 to 1,823 s each on 16 vCPUs (AMD EPYC, Intel Xeon).", "r²SCAN relaxation of the stack in the DFT code, 10 runs (378 atoms): 339 to 571 s each on 16 vCPUs (AMD EPYC, Intel Xeon)."]}